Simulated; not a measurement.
{"formula": "C20H11Br2NO2", "space_group": "P-1", "property": "refractive index and optical absorption", "method": {"name": "r²SCAN+rVV10 by independent particles, moved to HSE06's gap, without excitons, local fields, phonons or spin–orbit coupling", "program": "dft", "known_error": "In our tests on three crystals of molecules or rare-gas atoms the refractive index was 6 to 9% too high, partly because their relaxed cells are denser than the measured ones."}, "notes": ["Local fields, which are strong in a molecule or a molecular ion, would lower the index most along its bonds, and can halve the birefringence, though they hardly changed a carbonate's.", "The onsets rest on HSE06's gap, which is too narrow in such crystals, and leave out excitons, which lower a real edge and so take back much of that error, or reverse it. In our two tests, that gap lay 0.3 and 0.4 eV above the measured edge of absorption.", "Coordinates of k are in the reciprocal axes of the conventional cell."], "caution": "The crystal's structure or ground state is in some doubt; see the notes after the results.", "values": {"refractive_index_at_long_wavelengths": 1.95, "electronic_permittivity": 3.79, "refractive_index_at_589_nm": 2.09, "refractive_index_at_589_nm_by_polarisation": {"at 31° from c": 1.65, "at 41° from a": 2.17, "nearly perpendicular to the ac plane": 2.37}, "birefringence_at_long_wavelengths": 0.571, "birefringence_at_589_nm": 0.719, "abbe_number": null, "onset_of_direct_absorption_at_1_per_μm_eV": 2.58, "onset_above_band_gap_eV": 0.07, "onset_of_direct_absorption_at_10_per_μm_eV": 2.6, "direct_absorption_at_589_nm_per_μm": 0, "efficiency_of_an_ideal_solar_cell_0.5_μm_thick_by_direct_absorption_percent": 9.9}, "structure": {"cell": {"a": 9.077, "b": 9.661, "c": 11.008, "alpha": 67.58, "beta": 80.09, "gamma": 63.1}, "sites": [["C", "2i", 0.0235, 0.4214, 0.3573], ["C", "2i", 0.0505, 0.2679, 0.4571], ["C", "2i", 0.078, 0.9666, 0.6551], ["C", "2i", 0.0664, 0.895, 0.3572], ["C", "2i", 0.0856, 0.7412, 0.4557], ["C", "2i", 0.1281, 0.4405, 0.65], ["C", "2i", 0.1573, 0.4295, 0.2598], ["C", "2i", 0.163, 0.2776, 0.7397], ["C", "2i", 0.1997, 0.1216, 0.4752], ["C", "2i", 0.2123, 0.9759, 0.5709], ["C", "2i", 0.2147, 0.4959, 0.0352], ["C", "2i", 0.2542, 0.466, 0.5568], ["C", "2i", 0.2587, 0.6258, 0.9664], ["C", "2i", 0.2888, 0.3547, 0.0003], ["C", "2i", 0.314, 0.1503, 0.7399], ["C", "2i", 0.3718, 0.617, 0.8641], ["C", "2i", 0.4025, 0.3434, 0.8989], ["C", "2i", 0.4111, 0.331, 0.5632], ["C", "2i", 0.4403, 0.1775, 0.6526], ["C", "2i", 0.4427, 0.4757, 0.8301], ["H", "2i", 0.0901, 0.849, 0.7287], ["H", "2i", 0.0689, 0.2541, 0.8076], ["H", "2i", 0.1726, 0.8965, 0.2949], ["H", "2i", 0.3045, 0.1276, 0.4136], ["H", "2i", 0.3275, 0.8658, 0.5826], ["H", "2i", 0.338, 0.0269, 0.8089], ["H", "2i", 0.4077, 0.7175, 0.8137], ["H", "2i", 0.4593, 0.2321, 0.8743], ["H", "2i", 0.4395, 0.9246, 0.3424], ["H", "2i", 0.4669, 0.5333, 0.2483], ["H", "2i", 0.5052, 0.3558, 0.4956], ["O", "2i", 0.0971, 0.5069, 0.1333], ["O", "2i", 0.302, 0.3705, 0.2833], ["N", "2i", 0.2321, 0.612, 0.4641], ["Br", "2i", 0.1658, 0.8163, 0.0152], ["Br", "2i", 0.2331, 0.175, 0.0945]], "relaxed_in": "r²SCAN+rVV10", "starting_structure": "a measured one from the Crystallography Open Database"}, "ground_state": {"method": "r²SCAN+rVV10", "program": "dft", "energy_above_hull_meV_per_atom": 290, "magnetic_order": "none"}, "notes_on_the_results": {"notes": ["Every transition is moved up by 0.60 eV, which makes the least direct gap 2.58 eV, as in HSE06. The band gap in HSE06 is 2.51 eV, and without phonons nothing is absorbed between the two.", "The transition across r²SCAN+rVV10's least direct gap, at the zone-boundary point k = (0.5, 0.5, 0.5), is weak: its Kane energy 2|p|²/m is 0.25 eV, as a mean over polarisations. The first transition at that point whose mean Kane energy is 1 eV or more lies 1.29 eV higher. But absorption is strong just above that gap, so the transition across the least direct gap doesn't describe the edge.", "Some polarisation reaches 1 per μm at 2.58 eV, and each has done so by 3.59 eV. But they don't all reach it at once until 4.33 eV.", "Up to 10 eV, the mean ε₂, smoothed by 0.1 eV, has 6 peaks, of which the lowest in energy and the most prominent are 1.1 at 2.7 eV, 3.5 at 3.9 eV, 4.8 at 4.6 eV and 5.4 at 5.4 eV.", "The mean index rises by 0.4009 from 656 to 486 nm, for an Abbe number of 2.7, which doesn't count, since the crystal absorbs at or near those wavelengths.", "Sunlight (AM1.5G) offers 6.1 mA/cm² above the band gap of 2.51 eV, of which a film 500 nm thick on a mirror, with no reflection at its front, absorbs 4.9 by direct transitions. With only the radiative loss of a perfect absorber with that gap, a film's efficiency would be 9.9%.", "The remaining notes are on the crystal's structure and ground state.", "In our tests on crystals of molecules, so narrow a gap in r²SCAN+rVV10 was typically 25 to 40% narrower than HSE06's, which may itself be too narrow."]}, "run_times": {"this_property": ["HSE06 single point with band energies (72 atoms, 12 k-points, bands at 6 k-points): 52 s on 32 vCPUs (Intel Xeon).", "r²SCAN+rVV10 single point with independent-particle optics (72 atoms, 3×3×3 k-mesh, 307 bands, k·p interpolation between the k-points): 54 s on 16 vCPUs (Intel Xeon).", "r²SCAN+rVV10 single point with independent-particle optics (72 atoms, 3×3×3 k-mesh, 1 k-point for the optics, 95 empty bands): 87 s on 16 vCPUs (Intel Xeon).", "Together these used 65 vCPU-minutes."]}}